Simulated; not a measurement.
{"formula": "Ca2GeTe3", "space_group": "Immm", "property": "Bader charges", "method": {"name": "r²SCAN+rVV10, with Bader's analysis of the density", "program": "our DFT code", "known_error": "In our tests on over 100 crystals, our DFT code's and VASP's mean charges of an element differed by 0.01 e in the median, and by about 0.3 e at most, in perchlorates, where our DFT code's match a calculation with all the electrons."}, "notes": ["A Bader charge is not an oxidation state: in a salt it's usually smaller, and in an alloy it also counts how the atoms share the space.", "Our own script averages the atoms' charges, and gives any maximum of the density on a bond between two like atoms of a non-metal or metalloid to those atoms.", "The values leave out spin–orbit coupling.", "The remaining notes are on the crystal's structure and ground state.", "The gap in r²SCAN+rVV10 is typically 20 to 30% too narrow, by our tests."], "structure": {"cell": {"a": 4.404, "b": 6.221, "c": 13.285}, "sites": [["Ca", "4i", 0, 0, 0.3322], ["Ge", "2a", 0, 0, 0], ["Te", "2d", 0.5, 0, 0.5], ["Te", "4j", 0.5, 0, 0.1579]], "relaxed_in": "r²SCAN+rVV10", "starting_structure": "a calculated one from the Alexandria database"}, "values": {"mean_charges_e": {"Ca": 1.46, "Ge": 0.56, "Te": -1.16}, "mean_basin_volumes_Å3": {"Ca": 14.6, "Ge": 21.0, "Te": 43.9}}, "ground_state": {"method": "r²SCAN+rVV10", "program": "our DFT code", "energy_above_hull_meV_per_atom": 71, "magnetic_order": "none"}, "run_times": {"this_property": ["Our DFT code, r²SCAN+rVV10 single point with Bader charges (6 atoms, 192 k-points): 13 s on 4 vCPUs (AMD EPYC)."]}}